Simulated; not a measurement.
{"formula": "HoMnO3", "space_group": "P6_3cm", "property": "the thermal expansion, the Grüneisen parameter, and the volume and bulk modulus when warm", "method": {"name": "quasi-harmonic phonons, starting from the crystal as relaxed in r²SCAN+U (U = 1.7 eV on Mn)", "program": "The DFT code; the learned potential PET-OMat", "settings": {"functional": "r2SCAN+U", "axes": false}, "run_in": "r²SCAN+U", "by_quantity": ["bulk modulus: r²SCAN+U, Reuss's bound at 300 K", "Grüneisen parameter: r²SCAN+U, quasi-harmonic to first order, at 300 K", "heat capacity: r²SCAN+U, quasi-harmonic to first order, at constant pressure, with the electrons' part, if any, at 300 K", "linear thermal expansion: r²SCAN+U, quasi-harmonic to first order, at 300 K; a mean over directions", "mean linear thermal expansion: r²SCAN+U, quasi-harmonic to first order; a mean over directions"], "in_general": "Phonons at a few wavevectors are calculated with the crystal pulled and pushed, after relaxing it in the chosen functional. Grüneisen's relation gives the expansion, at the volume of 0 K. Further anharmonicity and magnetic disorder are left out. For 50 simple crystals at 300 K, PBEsol and r²SCAN were typically 5–10% off measurement, and one time in ten a quarter off (Adachi, 2009; Corruccini and Gniewek, 1961; others). The DFT code gives the forces and stresses. Our own scripts take the compliance and the phonons by finite differences, and sum over the modes. Learned potentials, on structures that they relaxed, usually guide the choice of wavevectors and swelling.", "caveats": ["Learned potentials only chose its wavevectors and screened its stability.", "This first-order formula was chosen here over the full quasi-harmonic one because it matched measured expansions better, and this crystal may have been among those compared.", "Our PAW files hold the 4f electrons of Ho in the core, as those of a trivalent ion, so its 4f moments and levels are left out unless a method treats that shell by name."]}, "caution": "Some of these results are doubtful; see the notes after them.", "structure": {"cell": {"a": 6.103, "c": 11.412}, "sites": [["Ho", "2a", 0, 0, 0], ["Ho", "4b", "1/3", "2/3", 0.0455], ["Mn", "6c", 0.3336, 0, 0.2759], ["O", "2a", 0, 0, 0.3001], ["O", "4b", "1/3", "2/3", 0.2553], ["O", "6c", 0.3054, 0, 0.1122], ["O", "6c", 0.3606, 0, 0.4394]], "relaxed_in": "r²SCAN+U (U = 1.7 eV on Mn)", "starting_structure": "a measured one from the Crystallography Open Database"}, "values": {"mean_linear_thermal_expansion_at_300_K_by_r²SCAN+U_in_10⁻⁶/K": 7.6, "mean_linear_thermal_expansion_from_300_to_1000_K_by_r²SCAN+U_in_10⁻⁶/K": 8.9, "mean_Grüneisen_parameter_at_300_K_by_r²SCAN+U": 1.42, "thermal_pressure_coefficient_at_300_K_by_r²SCAN+U_in_MPa/K": 3.74, "Reuss_bulk_modulus_at_300_K_by_r²SCAN+U_in_GPa": "162.4 (and 169.0 at 0 K without vibrations)", "heat_capacity_at_constant_pressure_at_300_K_by_r²SCAN+U_in_J/(K·mol_of_atoms)": 19.8, "volume_at_300_K_with_vibrations_by_r²SCAN+U_in_Å³_per_atom": "12.4 (and 12.27 without them)", "mean_linear_thermal_expansion_at_300_K_in_the_full_quasi-harmonic_approximation_by_r²SCAN+U_in_10⁻⁶/K": 7.8, "share_of_the_positive_part_of_the_expansion_at_300_K_that_modes_with_a_negative_Grüneisen_parameter_cancel_by_r²SCAN+U_in_%": 0}, "notes_on_the_results": {"notes": ["Thermal expansion, quasi-harmonic to first order, in the DFT code with r²SCAN+U. The phonons are frozen waves at one special wavevector, in a supercell of 60 atoms, with the crystal pulled and pushed by up to 0.8%. The wavevectors were chosen by the learned potential PET-OMat, which gives 8.0 × 10⁻⁶/K for the mean coefficient, on a structure that the potential relaxed and DFT didn't. In our tests on smaller cells such a set typically missed a denser one's mean coefficient by 1%, and one time in ten by 4%.", "At 300 K the mean linear coefficient is 7.6 × 10⁻⁶/K. The mean coefficient is 2.7 at 100 K, 6.0 at 200 K, 8.3 at 400 K, 8.8 at 500 K, 9.2 at 700 K, 9.4 at 1000 K and 9.5 at 1300 K, and averages 8.9 from 300 to 1000 K. The modes and the stiffness are kept as at 0 K, so a real crystal's coefficient usually rises further when hot.", "At 300 K the coefficient is the mean Grüneisen parameter, 1.42, times the heat capacity, 2.63 J/(K cm³), over three times the bulk modulus, 164.7 GPa by Reuss's bound, all at the volume that zero-point motion gives at 0 K. The first two multiply to the thermal pressure coefficient, by which the pressure rises at fixed volume: 3.74 MPa/K. The full quasi-harmonic approximation, which lets the crystal soften as it swells and here, as a simplification, takes each frequency as a straight line in the strain, gives 7.8 × 10⁻⁶/K, and in insulators tends to overshoot.", "The lowest third of the modes, at 148 cm⁻¹ on average and with 55% of their kinetic energy on Ho, have a Grüneisen parameter of 1.24, and add 2.7 × 10⁻⁶/K to the mean coefficient. For the middle third (340 cm⁻¹ on average, 79% on O, which may mix unlike modes) those are 1.77 and 3.2, and for the highest (533 cm⁻¹, 91% on O) 1.24 and 1.7. In our test, a finer set of wavevectors typically moved such a parameter by under 0.1, but by up to 0.4, and a frequency by up to 6%. No mode at these wavevectors has a negative Grüneisen parameter.", "Zero-point motion changes the static crystal's volume by +0.70%, and warming to 300 K by a further +0.37%, which makes 12.40 Å³ per atom. That takes the bulk modulus from the static crystal's 169.0 GPa to 162.4. The heat capacity at 300 K is 19.6 J/(K·mol of atoms) at constant volume, and 19.8 at constant pressure.", "The calculated modes' frequencies follow, in cm⁻¹ at the volume of 0 K, with each one's Grüneisen parameter under an even pressure in brackets. At L: 2 × 89 (0.81), 2 × 90 (0.66), 2 × 96 (0.34), 2 × 101 (0.68), 2 × 106 (1.15), 2 × 107 (0.39), 2 × 147 (1.49), 2 × 150 (1.72), 2 × 154 (1.70), 2 × 156 (1.51), 2 × 160 (1.59), 2 × 188 (1.37), 2 × 213 (1.82), 2 × 216 (1.64), 2 × 240 (1.87), 2 × 242 (1.40), 2 × 256 (1.48), 2 × 277 (1.36), 2 × 306 (2.59), 2 × 309 (2.76), 2 × 325 (2.75), 2 × 339 (1.77), 2 × 342 (1.75), 2 × 349 (1.59), 2 × 364 (1.64), 2 × 373 (1.67), 2 × 379 (1.44), 2 × 408 (1.42), 2 × 414 (1.46), 2 × 415 (1.42), 2 × 424 (1.24), 2 × 436 (1.22), 2 × 445 (1.38), 2 × 447 (1.28), 2 × 459 (1.16), 2 × 465 (1.42), 2 × 490 (1.21), 2 × 496 (1.17), 2 × 519 (1.14), 2 × 606 (1.20), 2 × 619 (1.24), 2 × 619 (1.26), 2 × 639 (1.24), 2 × 662 (1.16), 2 × 664 (1.15).", "In DFT the crystal is stable at the wavevectors that were calculated, near the volume that zero-point motion gives it, and hasn't been tested elsewhere. It is stable throughout the zone in the learned potential PET-OMat, on a structure that the potential relaxed and DFT didn't. Left out are defects, melting and other changes of phase, and any anharmonicity beyond the modes' shift with strain. The spins keep their order at 0 K, so what its loss does to the volume, which makes Invar and other magnets shrink, is left out too."], "on_the_method": {"caveats": ["The wavevectors were chosen by the learned potential PET-OMat, which gives 8.0 × 10⁻⁶/K for the mean coefficient, on a structure that the potential relaxed and DFT didn't. In our tests on smaller cells such a set typically missed a denser one's mean coefficient by 1%, and one time in ten by 4%.", "For the middle third (340 cm⁻¹ on average, 79% on O, which may mix unlike modes) those are 1.77 and 3.2, and for the highest (533 cm⁻¹, 91% on O) 1.24 and 1.7. In our test, a finer set of wavevectors typically moved such a parameter by under 0.1, but by up to 0.4, and a frequency by up to 6%.", "Its ground state is ferrimagnetic by opposed spins, unequal in size or number, on sites that are all alike in the starting structure."]}}, "run_times": {"this_calculation": ["The learned potential PET-OMat, relaxation, and quasi-harmonic phonons in supercells (30-atom unit cell): 4.8 min on 4 vCPUs (AMD EPYC).", "r²SCAN+U single point, 108 runs (spin-polarised): from 22 s (30 atoms, 75 k-points) to 12 min (60 atoms, 45 k-points) on 16 vCPUs, summing to 4.1 h.", "Together these used 66 vCPU-hours."]}}